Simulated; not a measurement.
{"reaction": "SnMe(NMe2)3 + NH3 → SnMe(NH2)(NMe2)2 + HNMe2", "what": "Exchange of NMe2 in tris(dimethylamido)(methyl)tin with NH3, in the gas", "ligands": {"Me": "methyl", "NMe2": "dimethylamido", "NH2": "amido"}, "about": "Each species is calculated as one uncharged molecule in vacuum, in its lowest form found, whatever its form in a real solid, liquid or vapour. Molecules are chosen to fill series, and some have never been made.", "series": ["Exchange of NMe2 in Sn(NMe2)3Z with NH3, in the gas", "Exchange of NMe2 in SnMe(NMe2)3 with a co-reactant, in the gas"], "method": {"program": "The DFT code, in Gaussian basis sets, with all electrons and scalar relativity (X2C).", "structures": "Shapes, conformers and spins were searched with the learned potential OrbMol-v2. The lowest few of each spin were then relaxed in PBE0-D3(BJ), which also gave the harmonic vibrations. That used x2c-TZVPPall on C and H, and the energies' basis on other atoms.", "energies": "Single points on those structures, each with a search for lower electronic states, in x2c-TZVPPall (quadruple zeta from K on) with added diffuse functions, and with no counterpoise correction. Open shells are unrestricted, and so is a singlet where that lowers it. Each species has the spin that is lowest in ωB97M-V, which is the main method. ωB97M(2) is a double hybrid.", "CCSD(T)": "On restricted Hartree–Fock orbitals, in x2c-TZVPPall, plus MP2's change on going to x2c-QZVPPall with added diffuse functions. Hf to Hg instead have cc-pwCVTZ-PP and cc-pwCVQZ-PP, with core potentials. The valence is correlated, with any shells just under it, and the rest is frozen. It isn't extrapolated to a complete basis.", "thermal_terms": "An ideal gas at 1 bar, of rigid rotors with PBE0-D3(BJ)'s unscaled harmonic vibrations. The entropy of modes under about 100 cm⁻¹ is damped by Grimme's formula. Only one conformer counts, so entropies and free energies of floppy molecules are rough. All the methods share these terms, and the spin–orbit shift.", "charges_and_bond_orders": "Intrinsic charges and spin populations come from the DFT code's own form of intrinsic atomic orbitals, and bond orders are Wiberg–Mayer indices in similar orbitals.", "spin_orbit_coupling": "Its shift is that of self-consistent two-component PBE0, in a triple-zeta basis with spin–orbit core potentials on heavy atoms. A light degenerate radical has its first-order lowering instead, and a free F, Cl or Br atom has its hydride's shift plus that lowering (an atom's from the DFT code's built-in PBE atom)."}, "check_against_measurements": "This reaction counts as unchecked, as the check had too few cases like it. On 30 measured exchange enthalpies (nearly all the mean, per ligand, of replacing all of a centre's halides, methyls or hydrides with HF or water), ωB97M-V is off by a mean of 5 kJ/mol (11%), and passes the marks that were set beforehand.", "check_of_the_search": "Of 139 random reactions that were searched again, with 2.5 times the effort and other random starts, 0 of 263 species and 2 of 32 saddles came out over 4 kJ/mol lower. The largest fall in a barrier was 41 kJ/mol (13%). The reaction enthalpies moved by a mean of 0.1 kJ/mol (0.04%). That leaves out 1 whose repeat hadn't ended.", "products_less_reactants": {"enthalpy_at_298_K_kJ_per_mol": {"ωB97M-V": 1.6, "PBE0-D3(BJ)": 1.3, "r²SCAN-D4": 0.8, "ωB97M(2)": 2.2, "CCSD(T)": 3.4}, "agreement": "The 5 values leave its sign open, as at least one is within 4 kJ/mol of zero. They span 3 kJ/mol.", "its_parts_kJ_per_mol": {"ωB97M-V electronic energy": 0.1, "spin–orbit shift": 0.0, "PBE0-D3(BJ) zero-point energy": 4.8, "heating to 298 K": -3.4}, "PBE0-D3(BJ)_entropy_at_298_K_J_per_mol_K": 33, "ωB97M-V_Gibbs_energy_at_1_bar_kJ_per_mol": {"298 K": -8, "500 K": -16, "700 K": -25}, "D3(BJ)_dispersion's_part_of_PBE0's_value_kJ_per_mol": 10.3}, "barrier": {"path": "One step, in the reactant's spin, in which one molecule of the co-reactant binds to the centre, and passes a hydrogen to the leaving ligand's donor atom. No other mechanism was searched, and one may be faster. Any complex of the two reactants isn't calculated here. Where a Lewis acid meets a base such as NH3 or H2O, the barrier from their complex can be higher by 100 kJ/mol or more.", "search": "It's the lowest found in 32 tries with the learned potential OrbMol-v2, refined in PBE0-D3(BJ). Only the potential's own saddle, which lies close by, was followed downhill to both sides.", "check_against_measurements": "This kind of step is unchecked, as the check had no such case. A check on 9 measured activation energies (of β-hydride elimination from alkyls of B, Al and Ga, and of the decay of SiH4, Si2H6 and GeH4) missed its marks, as only 5 gave a saddle in PBE0. With ωB97M-V added for such saddles, 9 of the same cases give one, and ωB97M-V is off by a mean of 10 kJ/mol (6.3%), and most on Si2H6, whose saddle lies under its products. Its changes between like molecules are 83% off, and too few are clear for a verdict.", "from_the_separate_reactants_to_the_saddle_without_tunnelling": {"enthalpy_at_298_K_kJ_per_mol": {"ωB97M-V": 46.6, "PBE0-D3(BJ)": 35.7, "r²SCAN-D4": 28.6, "ωB97M(2)": 48.1, "CCSD(T)": 47.3}, "agreement": "The 5 values agree on its sign. They span 19 kJ/mol, or 42% of ωB97M-V's.", "its_parts_kJ_per_mol": {"ωB97M-V electronic energy": 53.7, "spin–orbit shift": 0.1, "PBE0-D3(BJ) zero-point energy": -1.5, "heating to 298 K": -5.7}, "PBE0-D3(BJ)_entropy_at_298_K_J_per_mol_K": -163, "ωB97M-V_Gibbs_energy_at_1_bar_kJ_per_mol": {"298 K": 95, "500 K": 127, "700 K": 158}, "D3(BJ)_dispersion's_part_of_PBE0's_value_kJ_per_mol": -17.2}, "saddle_in_PBE0-D3(BJ)": {"imaginary_wavenumber_cm⁻¹": 1219, "breaking": [{"bond": "N–H", "length_Å": 1.319, "order": 0.43}, {"bond": "Sn–N", "length_Å": 2.206, "order": 0.49}], "forming": [{"bond": "N–H", "length_Å": 1.263, "order": 0.44}, {"bond": "Sn–N", "length_Å": 2.335, "order": 0.38}], "moving_hydrogen's_intrinsic_charge_e": 0.29, "centre's_intrinsic_charge_e": 1.42, "atoms_Å": "Sn 0.000 0.000 0.000; C -1.832 -0.758 -0.821; H -1.730 -1.813 -1.068; H -2.108 -0.206 -1.720; H -2.615 -0.627 -0.076; C 1.076 -1.733 -2.303; N 1.327 -1.249 -0.977; C 2.724 -1.274 -0.648; H 1.386 -2.785 -2.413; H 0.014 -1.684 -2.550; H 1.619 -1.167 -3.081; H 2.890 -0.877 0.355; H 3.343 -0.690 -1.353; H 3.121 -2.302 -0.668; C 2.125 2.265 -0.238; N 0.826 1.898 -0.764; C 0.746 2.066 -2.199; H 2.143 2.135 0.846; H 2.351 3.314 -0.464; H 2.925 1.649 -0.660; H -0.273 1.873 -2.545; H 1.012 3.089 -2.489; H 1.417 1.379 -2.726; C 0.526 0.494 2.973; N 0.762 -0.368 1.849; C 0.881 -1.752 2.241; H 0.602 1.546 2.691; H -0.453 0.345 3.458; H 1.292 0.317 3.741; H 1.054 -2.381 1.365; H 1.732 -1.887 2.922; H -0.012 -2.133 2.763; N -1.151 1.910 0.694; H -0.159 2.300 -0.084; H -2.088 2.000 0.324; H -1.176 2.212 1.657"}}, "rates": {"method": "Transition-state theory for this one path, with no tunnelling or recrossing, for a free precursor molecule in 100 Pa of the co-reactant. It's capped where the step or its reverse would outrun the collisions of hard spheres 5 Å across. Where the two bind by over about 90 kJ/mol, most of the precursor can be held as their complex, and reacts more slowly than this. It's the forward rate alone, in the high-pressure limit, so a small molecule at a reactor's pressure can be far slower, and a surface far faster. The rates aren't checked against measurements, and an error of 10 kJ/mol changes one 8-fold at 300 °C. The methods share their entropies, whose error can be tenfold too, and isn't in the spread.", "200 °C": {"log10_of_the_rate_per_s": {"ωB97M-V": -3.6, "PBE0-D3(BJ)": -2.4, "r²SCAN-D4": -1.6, "ωB97M(2)": -3.7, "CCSD(T)": -3.6}, "spread_across_methods_in_powers_of_ten": 2.2, "in_ωB97M-V": {"set_by": "the saddle", "ΔH_kJ_per_mol": 47, "log10_of_the_prefactor_of_exp(−ΔH/RT)_per_s": 1.7}}, "300 °C": {"log10_of_the_rate_per_s": {"ωB97M-V": -2.5, "PBE0-D3(BJ)": -1.5, "r²SCAN-D4": -0.9, "ωB97M(2)": -2.7, "CCSD(T)": -2.6}, "spread_across_methods_in_powers_of_ten": 1.8, "in_ωB97M-V": {"set_by": "the saddle", "ΔH_kJ_per_mol": 48, "log10_of_the_prefactor_of_exp(−ΔH/RT)_per_s": 1.9}}, "400 °C": {"log10_of_the_rate_per_s": {"ωB97M-V": -1.8, "PBE0-D3(BJ)": -0.9, "r²SCAN-D4": -0.4, "ωB97M(2)": -1.9, "CCSD(T)": -1.8}, "spread_across_methods_in_powers_of_ten": 1.5, "in_ωB97M-V": {"set_by": "the saddle", "ΔH_kJ_per_mol": 49, "log10_of_the_prefactor_of_exp(−ΔH/RT)_per_s": 2.0}}}, "species": [{"species": "SnMe(NMe2)3", "name": "tris(dimethylamido)(methyl)tin", "formula": "C7H21N3Sn", "spin": "singlet", "starts_relaxed": {"by the learned potential": 32, "by DFT, until clearly higher": 2}, "in_PBE0-D3(BJ)": {"bonds_to_the_centre": [{"ligand": "Me", "count": 1, "distances_Å": {"Sn–C": 2.135}, "bond_order": 0.85, "relaxed_force_constant_N_per_m": 215, "ligand's_intrinsic_charge_e": -0.27}, {"ligand": "NMe2", "count": 3, "distances_Å": {"Sn–N": 2.029}, "bond_order": 0.77, "relaxed_force_constant_N_per_m": 253, "ligand's_intrinsic_charge_e": -0.39}], "angles_degrees": {"C–Sn–N": [109, 120], "N–Sn–N": [101, 117]}, "centre's_charge_e": {"intrinsic": 1.41, "Bader": 2.02}, "dipole_moment_D": 1.13, "highest_filled_level_eV": -5.62, "orbital_gap_eV": 5.24, "zero_point_energy_kJ_per_mol": 736.8, "entropy_at_298_K_J_per_mol_K": 565, "strongest_harmonic_infrared_bands_[cm⁻¹,km/mol]": [[990, 306], [1238, 157], [2946, 544], [2953, 164], [3001, 378]], "atoms_Å": "Sn 0.000 0.000 0.000; C -2.044 -0.617 -0.021; H -2.443 -0.595 -1.034; H -2.629 0.054 0.607; H -2.119 -1.631 0.369; C 2.523 -1.122 -1.170; N 1.104 -1.344 -1.045; C 0.540 -1.993 -2.200; H 2.790 -0.503 -2.042; H 2.913 -0.628 -0.277; H 3.054 -2.077 -1.278; H -0.533 -2.155 -2.071; H 1.001 -2.978 -2.351; H 0.683 -1.425 -3.134; C 1.402 2.573 -0.637; N 0.108 1.942 -0.578; C -0.800 2.444 -1.576; H 2.062 2.165 0.132; H 1.312 3.653 -0.457; H 1.902 2.448 -1.611; H -1.774 1.954 -1.500; H -0.969 3.521 -1.437; H -0.436 2.307 -2.608; C 1.440 -1.167 2.366; N 1.013 0.060 1.745; C 0.744 1.111 2.692; H 1.615 -1.938 1.613; H 2.381 -1.015 2.912; H 0.708 -1.561 3.091; H 0.408 2.013 2.178; H -0.025 0.837 3.434; H 1.653 1.365 3.254"}}, {"species": "NH3", "name": "ammonia", "formula": "H3N", "smiles": "N", "spin": "singlet"}, {"species": "SnMe(NH2)(NMe2)2", "name": "amidobis(dimethylamido)(methyl)tin", "formula": "C5H17N3Sn", "spin": "singlet", "starts_relaxed": {"by the learned potential": 32, "by DFT, until clearly higher": 3}, "in_PBE0-D3(BJ)": {"bonds_to_the_centre": [{"ligand": "Me", "count": 1, "distances_Å": {"Sn–C": 2.135}, "bond_order": 0.85, "relaxed_force_constant_N_per_m": 216, "ligand's_intrinsic_charge_e": -0.27}, {"ligand": "NH2", "count": 1, "distances_Å": {"Sn–N": 2.035}, "bond_order": 0.82, "relaxed_force_constant_N_per_m": 250, "ligand's_intrinsic_charge_e": -0.39}, {"ligand": "NMe2", "count": 1, "distances_Å": {"Sn–N": 2.028}, "bond_order": 0.77, "relaxed_force_constant_N_per_m": 256, "ligand's_intrinsic_charge_e": -0.39}, {"ligand": "NMe2", "count": 1, "distances_Å": {"Sn–N": 2.018}, "bond_order": 0.8, "relaxed_force_constant_N_per_m": 272, "ligand's_intrinsic_charge_e": -0.38}], "angles_degrees": {"C–Sn–N": [109, 120], "N–Sn–N": [101, 118]}, "centre's_charge_e": {"intrinsic": 1.43, "Bader": 2.02}, "dipole_moment_D": 1.32, "highest_filled_level_eV": -5.76, "orbital_gap_eV": 5.24, "zero_point_energy_kJ_per_mol": 589.1, "entropy_at_298_K_J_per_mol_K": 519, "strongest_harmonic_infrared_bands_[cm⁻¹,km/mol]": [[529, 129], [991, 173], [1237, 138], [2944, 498], [3004, 255]], "atoms_Å": "Sn 0.000 0.000 0.000; C -1.154 0.257 1.778; H -1.096 1.288 2.125; H -0.781 -0.404 2.558; H -2.195 0.013 1.568; N -0.701 1.282 -1.417; H -0.846 2.226 -1.087; H -0.118 1.333 -2.242; C 2.404 0.974 1.537; N 1.966 0.087 0.490; C 2.942 -0.057 -0.561; H 2.629 1.994 1.182; H 1.648 1.053 2.322; H 3.319 0.591 2.007; H 3.874 -0.480 -0.163; H 2.574 -0.738 -1.332; H 3.203 0.897 -1.047; C -1.223 -2.078 -1.792; N -0.069 -1.757 -0.990; C 0.552 -2.919 -0.407; H -1.999 -2.626 -1.231; H -1.676 -1.170 -2.194; H -0.935 -2.712 -2.641; H 0.913 -3.596 -1.193; H 1.412 -2.629 0.201; H -0.133 -3.503 0.230"}}, {"species": "HNMe2", "name": "dimethylamine", "formula": "C2H7N", "smiles": "CNC", "spin": "singlet"}], "run_times": ["search over shapes, conformers and spins, with the learned potential OrbMol-v2, 4 runs (4 to 32 atoms): 11 to 372 s each on 4 vCPUs (AMD EPYC).", "PBE0-D3(BJ) relaxations and vibrations, in the DFT code, 2 runs (26 to 32 atoms): 187 to 274 s each on 16 vCPUs (AMD EPYC).", "single points in four functionals, with PBE0's charges and bond orders, in the DFT code, 3 runs (26 to 36 atoms): 88 to 131 s each on 16 vCPUs (AMD EPYC).", "PBE0-D3(BJ) relaxations and vibrations, in the DFT code, 2 runs (4 to 10 atoms): 7 to 17 s each on 4 vCPUs (AMD EPYC).", "single points in four functionals, with PBE0's charges and bond orders, in the DFT code, 2 runs (4 to 10 atoms): 15 to 28 s each on 4 vCPUs (AMD EPYC).", "PBE0 single points without and with spin–orbit coupling, in the DFT code, 2 runs (26 to 32 atoms): 14 to 19 s each on 8 vCPUs (AMD EPYC).", "CCSD(T) in a triple-zeta basis, and MP2 in a quadruple-zeta one, in the DFT code, 3 runs (26 to 36 atoms): 25 to 66 s each on one H200.", "PBE0 single points without and with spin–orbit coupling, in the DFT code, 2 runs (4 to 10 atoms): 3 to 4 s each on 4 vCPUs (AMD EPYC).", "CCSD(T) in a triple-zeta basis, and MP2 in a quadruple-zeta one, in the DFT code (4 atoms): 3 s on 4 vCPUs (AMD EPYC).", "CCSD(T) in a triple-zeta basis, and MP2 in a quadruple-zeta one, in the DFT code (10 atoms): 11 s on 8 vCPUs (AMD EPYC).", "search for the saddle point, with the learned potential OrbMol-v2 (36 atoms): 887 s on 4 vCPUs (Intel Xeon).", "PBE0-D3(BJ) saddle search and vibrations, in the DFT code (36 atoms): 170 s on 16 vCPUs (AMD EPYC).", "PBE0 single points without and with spin–orbit coupling, in the DFT code (36 atoms): 11 s on 16 vCPUs (AMD EPYC)."]}